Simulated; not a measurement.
{"formula": "TlBr2", "space_group": "Pnna", "property": "band gap under pressure", "method": {"name": "r²SCAN+rVV10, from cells of slightly less and more volume with the shape and atoms relaxed, at 0 K", "program": "dft", "known_error": "In our tests of r²SCAN on nine mostly stiff crystals without moments, the gap's dE/d ln V was on average 1.0 eV from the measured one and its dE/dP 7 meV per GPa, though a soft crystal's error per GPa can be many times that."}, "notes": ["The slopes leave out spin–orbit coupling, which can change them.", "The remaining notes are on the crystal's structure and ground state.", "The gap of a halide in r²SCAN+rVV10 is typically 25 to 35% too narrow, by our tests."], "values": {"gap_slope_with_pressure_meV_per_GPa": -259, "gap_slope_with_log_volume_eV": 4.11, "least_direct_gap_slope_with_log_volume_eV": 4.11, "hydrostatic_bulk_modulus_GPa": 15.8}, "structure": {"cell": {"a": 7.986, "b": 10.144, "c": 10.429}, "sites": [["Tl", "4c", 0.25, 0, 0.1779], ["Tl", "4d", 0.676, 0.25, 0.25], ["Br", "8e", -0.0055, 0.0503, 0.3248], ["Br", "8e", 0.1432, 0.6956, 0.4599]], "relaxed_in": "r²SCAN+rVV10", "starting_structure": "a measured one from the Crystallography Open Database"}, "ground_state": {"method": "r²SCAN+rVV10", "program": "dft", "energy_above_hull_meV_per_atom": 1, "band_gap_eV": 1.73, "band_gap_with_spin_orbit_eV": 1.71, "magnetic_order": "none"}, "notes_on_the_results": {"notes": ["With 2% less and more volume (steps of 0.02 in ln V), and the shape and atoms relaxed, the pressure changes by +0.34 and −0.29 GPa, which is a bulk modulus of 15.8 GPa. Each 1% of volume changes a by 0.23%, b by 0.48% and c by 0.28%.", "The r²SCAN+rVV10 gap changes by −82 meV when squeezed and by +82 meV when stretched, so dE/d ln V is 4.11 eV and dE/dP is −259.5 meV per GPa.", "The gap stays direct, so the least direct gap has nearly the same slope."]}, "run_times": {"this_property": ["r²SCAN+rVV10 relaxation in a fixed cell, 8 runs (24 atoms, 54 k-points): from 16 s (1 step) to 29 s (4 steps) on 16 vCPUs (AMD EPYC), summing to 2.9 min.", "r²SCAN+rVV10 single point with band energies, 3 runs (24 atoms, 3×3×3 k-mesh, bands at 19 k-points): 10 to 14 s each on 16 vCPUs (AMD EPYC), summing to 37 s.", "Together these used 56 vCPU-minutes."]}}